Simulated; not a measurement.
{"formula": "BaAgAsTe3", "space_group": "P2_1/m", "property": "band gap", "method": {"name": "HSE06, without phonons or spin–orbit coupling, but for the values that name the coupling", "program": "dft", "known_error": "In our tests on 80 compounds of Cu or Ag, HSE06 missed the measured gap by 0.35 eV on average, and was usually too narrow."}, "notes": ["The change that spin–orbit coupling makes to the gap is from HSE06 made self-consistent with it.", "Coordinates of k are in the reciprocal axes of the conventional cell."], "structure": {"cell": {"a": 8.475, "b": 4.437, "c": 10.181, "beta": 106.82}, "sites": [["Ag", "2e", 0.0761, 0.25, 0.0918], ["Ba", "2e", 0.225, 0.25, 0.7827], ["As", "2e", 0.6803, 0.25, 0.6315], ["Te", "2e", 0.1023, 0.25, 0.3832], ["Te", "2e", 0.5459, 0.25, 0.3562], ["Te", "2e", 0.7265, 0.25, 0.95]], "relaxed_in": "r²SCAN+rVV10", "starting_structure": "a calculated one from the Alexandria database"}, "values": {"band_gap_eV": 0.62, "gap_type": "indirect", "valence_top_at": "Γ", "conduction_bottom_at": "zone-boundary point k = (0.5, 0, 0)", "least_direct_gap_eV": 0.89, "least_direct_gap_at": "zone-boundary point k = (0.5, 0, −0.5)", "band_gap_with_spin_orbit_eV": 0.52, "least_direct_gap_with_spin_orbit_eV": 0.81}, "ground_state": {"method": "r²SCAN+rVV10", "program": "dft", "energy_above_hull_meV_per_atom": 66, "band_gap_eV": 0.31, "band_gap_with_spin_orbit_eV": 0.24, "magnetic_order": "none"}, "run_times": {"this_property": ["HSE06 single point with band energies, 2 runs (12 atoms): 16 s (12 k-points, bands at 2 k-points) and 34 s (50 k-points, bands at 4 k-points) on 16 vCPUs (AMD EPYC).", "HSE06 single point (12 atoms, 50 k-points): 24 s on 16 vCPUs (AMD EPYC).", "HSE06+SOC single point with band energies (12 atoms, 12 k-points, bands at 2 k-points): 66 s on 32 vCPUs (AMD EPYC).", "Together these used 55 vCPU-minutes."]}}